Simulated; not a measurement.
{"formula": "La4Pd12Cu", "space_group": "Im-3m", "property": "relaxed structure and formation energy", "method": {"name": "r²SCAN", "program": "dft", "known_error": "On alloys and other crystals with few anions or none in our tests, it missed measured formation enthalpies by 0.05 eV per atom and volumes by 1.5% on average. Its competing phases and elements may have used any of our builds. Put on one zero, their energies agreed within 0.13 meV per atom in nine of ten, but about one magnetic run in fifty ended in another state."}, "notes": ["A learned potential took the relaxation's first steps, and DFT finished it. No distortion of lower symmetry was looked for, except any that an order of spins or orbitals brings, so the crystal may be unstable against one.", "The hull is built from a list of measured and predicted phases of these elements, in the same method. Most of those were relaxed by a learned potential and then loosely by DFT, which in a few left the potential's cell as it was.", "In our tests the cohesive energies of 22 transition metals missed by 0.4 eV per atom on average, and a compound carries its elements' errors in proportion.", "The states at the Fermi level are averaged over about 0.1 eV.", "A label such as Pd1 counts that element's sites, in the structure's order.", "The formation energy is relative to double hcp La, fcc Pd (ferromagnetic in r²SCAN, unlike the real metal; the moments lower that metal by about 10 meV per Pd atom) and fcc Cu.", "Our list of phases has no other structure of this formula, so none was compared."], "structure": {"cell": {"a": 8.569}, "sites": [["La", "8c", 0.25, 0.25, 0.25], ["Pd", "12d", 0.25, 0, 0.5], ["Pd", "12e", 0.2887, 0, 0], ["Cu", "2a", 0, 0, 0]], "relaxed_in": "r²SCAN", "before_relaxation": {"source": "a guess, made by putting other elements into another crystal's structure, and relaxing or resizing it with learned potentials", "space_group": "Im-3m", "cell": {"a": 8.577}, "sites": [["La", "8c", 0.25, 0.25, 0.25], ["Pd", "12d", 0.25, 0, 0.5], ["Pd", "12e", 0.2884, 0, 0], ["Cu", "2a", 0, 0, 0]]}}, "values": {"formation_energy_eV_per_atom": -0.788, "energy_above_hull_meV_per_atom": 0, "cohesive_energy_eV_per_atom": 4.84, "band_gap_eV": 0.0, "states_at_fermi_level_per_eV_per_atom": 0.22, "unenhanced_sommerfeld_coefficient_mJ_per_K2_per_mol_of_atoms": 0.53, "density_g_per_cm3": 10.01, "volume_Å3_per_atom": 18.5, "magnetic_order": "none", "dimensions_of_bonding": 3, "is_polar": false, "nearest_neighbours_Å": {"Pd–Cu": 2.47, "Pd–Pd": 2.8, "La–Pd": 3.03}, "neighbours": {"La": "12 Pd (6 at 3.03 and 6 at 3.05 Å) [cuboctahedron]", "Pd1": "8 Pd (4 at 2.80 and 4 at 3.03 Å) and 4 La at 3.03 Å [cuboctahedron]", "Pd2": "1 Cu at 2.47 Å, 4 Pd at 2.80 Å and 4 La at 3.05 Å", "Cu": "6 Pd at 2.47 Å [octahedron]"}, "shortest_distances_of_other_pairs_Å": {"La–Cu": 3.71}, "lowest_mixture_of_other_formulas": [{"formula": "LaPd3", "space_group": "Pm-3m", "share_of_atoms": 0.941, "formation_energy_eV_per_atom": -0.82, "structure_is_from": "the Materials Project"}, {"formula": "Cu", "share_of_atoms": 0.059}], "energy_above_that_mixture_meV_per_atom": -16}, "notes_on_the_results": {"notes": ["The relaxed crystal is itself among the listed phases, one built by analogy with a form of La₄Pd₁₂Au.", "No lower state came from starting with parallel spins."]}, "run_times": {"relaxation_and_ground_state": ["The learned potential PET-MAD, first guess at the structure, which DFT may not use (17 atoms): 8 s on 4 vCPUs (Intel Xeon).", "r²SCAN single point, 5 runs (17 atoms): from 7 s (5×5×5 k-mesh, light settings) to 23 s (7×7×7 k-mesh) on 4 vCPUs (AMD EPYC), summing to 69 s.", "r²SCAN relaxation (17 atoms, 5×5×5 k-mesh, 4 steps): 9 s on 16 vCPUs (AMD EPYC).", "r²SCAN single point with band energies (17 atoms, 6×6×6 k-mesh, bands at 47 k-points): 13 s on 16 vCPUs (Intel Xeon).", "Together these used 11 vCPU-minutes."]}}